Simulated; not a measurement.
{"formula": "CuCrF5", "space_group": "C2/c", "property": "altermagnetism and spin splitting", "method": {"name": "r²SCAN+U (U = 3 eV on Cu and 1 eV on Cr)", "program": "dft", "known_error": "Its classing of a given order agreed with a second analysis for all 137 antiferromagnets in our tests, so it is as sure as the calculated order and structure."}, "notes": ["In the calculated order, spins are opposed in all of the Cr–Cu pairs at 3.45 Å and in none of the Cr–Cr pairs at 3.67 Å. The real crystal's pattern can be another.", "The remaining notes are on the crystal's structure and ground state.", "In our tests on five chlorides and bromides, the gap in r²SCAN with a U was up to 1.5 eV too narrow. We have tested no fluoride, whose gap may be several eV too narrow.", "r²SCAN+U can choose the wrong magnetic order, or give one to a crystal that really has none."], "structure": {"cell": {"a": 8.3, "b": 6.186, "c": 7.341, "beta": 116.15}, "sites": [["Cu", "4e", 0, 0.4726, 0.25], ["Cr", "4a", 0, 0, 0], ["F", "4e", 0, 0.0947, 0.25], ["F", "8f", 0.025, 0.2988, 0.9655], ["F", "8f", 0.2523, 0.044, 0.6373]], "relaxed_in": "r²SCAN+U (U = 3 eV on Cu and 1 eV on Cr)", "starting_structure": "a calculated one from the Open Quantum Materials Database"}, "values": {"is_altermagnet": false, "largest_spin_moment_within_a_sphere_μB": 2.4, "best_other_order_less_best_altermagnet_meV_per_magnetic_atom": -6.6}, "ground_state": {"method": "r²SCAN+U", "program": "dft", "energy_above_hull_meV_per_atom": 52, "magnetic_order": "antiferromagnetic"}, "notes_on_the_results": {"notes": ["It isn't an altermagnet, since a translation takes one spin's atoms to the other's, which makes the two spins' bands the same at every k-point. Of the orders that were searched, the best altermagnet lies 6.6 meV per Cu or Cr atom higher. That compares the best order of each sort on the structure and k-points of the search's rougher runs, and so leaves out what each gains by relaxing."]}}